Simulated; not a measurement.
{"formula": "CsTaSiS5", "space_group": "P-1", "property": "Bader charges", "method": {"name": "r²SCAN+rVV10, with Bader's analysis of the density", "program": "our DFT code", "known_error": "In our tests on over 100 crystals, our DFT code's and VASP's mean charges of an element differed by 0.01 e in the median, and by about 0.3 e at most, in perchlorates, where our DFT code's match a calculation with all the electrons."}, "notes": ["Sites are numbered by element in the order of the structure's list, and are given only where an element's atoms differ by 0.05 e or more.", "A Bader charge is not an oxidation state: in a salt it's usually smaller, and in an alloy it also counts how the atoms share the space.", "Our own script averages the atoms' charges, and gives any maximum of the density on a bond between two like atoms of a non-metal or metalloid to those atoms.", "The values leave out spin–orbit coupling.", "The remaining notes are on the crystal's structure and ground state.", "The gap in r²SCAN+rVV10 is typically 20 to 30% too narrow, by our tests."], "structure": {"cell": {"a": 6.984, "b": 7.14, "c": 9.317, "alpha": 113.43, "beta": 90, "gamma": 106.1}, "sites": [["Cs", "2i", 0.0948, 0.3217, 0.1793], ["Ta", "2i", 0.2611, 0.0326, 0.5052], ["Si", "2i", 0.4796, 0.9275, 0.123], ["S", "2i", 0.0682, 0.2607, 0.5337], ["S", "2i", 0.2019, 0.8503, 0.2073], ["S", "2i", 0.2901, 0.1585, 0.7972], ["S", "2i", 0.4275, 0.7534, 0.8687], ["S", "2i", 0.4249, 0.755, 0.5044]], "relaxed_in": "r²SCAN+rVV10", "starting_structure": "a calculated one from the Open Quantum Materials Database"}, "values": {"mean_charges_e": {"Cs": 0.84, "Ta": 2.22, "Si": 2.68, "S": -1.15}, "charges_of_unlike_sites_e": {"S1": -0.94, "S2": -1.26, "S3": -1.23, "S4": -1.38, "S5": -0.93}, "mean_basin_volumes_Å3": {"Cs": 36.0, "Ta": 12.1, "Si": 5.6, "S": 29.9}}, "ground_state": {"method": "r²SCAN+rVV10", "program": "our DFT code", "energy_above_hull_meV_per_atom": 0, "magnetic_order": "none"}, "run_times": {"this_property": ["Our DFT code, r²SCAN+rVV10 single point with Bader charges (16 atoms, 112 k-points): 28 s on 16 vCPUs (Intel Xeon)."]}}